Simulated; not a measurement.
{"formula": "Mg2PtAg", "space_group": "Fm-3m", "property": "Bader charges", "method": {"name": "r²SCAN, with Bader's analysis of the density", "program": "our DFT code", "known_error": "In our tests on over 100 crystals, our DFT code's and VASP's mean charges of an element differed by 0.01 e in the median, and by about 0.3 e at most, in perchlorates, where our DFT code's match a calculation with all the electrons."}, "notes": ["A Bader charge is not an oxidation state: in a salt it's usually smaller, and in an alloy it also counts how the atoms share the space.", "Our own script averages the atoms' charges, and gives any maximum of the density on a bond between two like atoms of a non-metal or metalloid to those atoms.", "Electrons between the atoms, as in an electride, count as an atom's unless the density has a maximum there.", "The values leave out spin–orbit coupling."], "caution": "The crystal's structure or ground state is in some doubt; see the notes after the results.", "structure": {"cell": {"a": 6.425}, "sites": [["Mg", "8c", 0.25, 0.25, 0.25], ["Pt", "4a", 0, 0, 0], ["Ag", "4b", 0.5, 0.5, 0.5]], "relaxed_in": "r²SCAN", "starting_structure": "a calculated one from the Open Quantum Materials Database"}, "values": {"mean_charges_e": {"Mg": 1.6, "Pt": -2.28, "Ag": -0.92}, "mean_basin_volumes_Å3": {"Mg": 5.6, "Pt": 31.7, "Ag": 23.4}}, "ground_state": {"method": "r²SCAN", "program": "our DFT code", "energy_above_hull_meV_per_atom": 0, "magnetic_order": "none"}, "notes_on_the_results": {"notes": ["The remaining notes are on the crystal's structure and ground state.", "Learned potentials relaxed some other structures of this formula and put them higher, and DFT didn't calculate them, so one may still be lower."]}, "run_times": {"this_property": ["Our DFT code, r²SCAN single point with Bader charges (4 atoms, 15×15×15 k-mesh): 8 s on 4 vCPUs (AMD EPYC)."]}}